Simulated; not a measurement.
{"material": "amorphous SiO₂/largely crystalline HfO₂ with an oxide layer of 75% Ga and 25% La", "family": "dipole layers between amorphous silica and largely crystalline hafnia", "design": {"dopant": "Ga", "codopant": "La", "share": 25}, "added_cations_1e14_per_cm2": {"Ga": 5.44, "La": 1.81}, "method": "Learned potentials made this structure. NEP89 quenched the two films, and PET-MAD relaxed them, and then, with every mass set to 25 u, melted the middle of the stack at 5000 K, held it at 3200 K for 4.5 ps, cooled it to 1400 K in 9 ps and then to 100 K, and relaxed it. r²SCAN at 500 eV (PAW, Γ point, dipole correction) then relaxed it for up to 12 steps, towards 0.12 eV/Å. Atoms tagged 0 stayed where the potentials put them, and those tagged 2 moved as one body. The undoped stacks' and crystalline oxides' values were calculated beforehand in the DFT code, with the same PAW files. A threshold shift is the vacuum step of a blank, which is the same stack with a layer of HfO₂, less this stack's.", "check_against_measurements": "This method missed its check: for six elements, differences between mean shifts were 0.32 V off, where 0.25 was allowed and predicting no change gives 0.44. That supports a large change's direction, and not its size. The other quantities are unchecked. No measured shift was compared for Ga.", "limits": "There is no silicon channel, gate metal or fixed charge, and the layer was put at the interface by hand. The potentials have no explicit long-range electrostatics. PET-MAD's energies favour large dipoles more than r²SCAN's do, so it probably exaggerates differences between layers. The slab's free faces can set its gap. The melt's height is fixed by an assumed volume for each oxide, which the added thickness mostly repeats.", "note": "This is one small glass. Its step scatters from glass to glass by 0.6 to 1.2 V, depending on the layer, so only the mean of many is a prediction. A state's shares are as the DFT code divides it among the atoms, and another division would give other shares.", "zero_of_the_shifts": "The blank only adds HfO₂ to HfO₂, which should shift nothing, yet its vacuum step lies 0.26 ± 0.05 V from that of the stack with no layer, for an unknown cause. So the zero of these shifts is unsure by about that much, and those from the blank were mostly more negative than the measured ones. This layer's mean shift is negative from the blank and positive from the stack with no layer, so the calculation doesn't show which way it moves a threshold.", "threshold_shift_of_all_cells_V": {"mean": -0.151, "standard_error": 0.07, "cells": 128, "mean_from_the_stack_with_no_layer": 0.114}, "r2SCAN": {"vacuum_step_hafnia_less_silica_eV": -1.049, "slab_gap_eV": 3.845, "highest_filled_state_shares": {"Si": 0.0, "O": 0.96, "Hf": 0.04, "Ga": 0.0, "La": 0.0}, "lowest_empty_state_shares": {"Si": 0.04, "O": 0.56, "Hf": 0.07, "Ga": 0.26, "La": 0.06}, "threshold_shift_V": -0.784, "largest_force_left_eV_per_angstrom": 0.06, "dopants": {"Ga": {"effective_coordination_number": 3.84, "oxygen_bond_angstrom": 1.839, "share_of_its_oxygens_on_Si": 0.67, "share_of_its_oxygens_on_Hf": 0.33}, "La": {"effective_coordination_number": 5.81, "oxygen_bond_angstrom": 2.486, "share_of_its_oxygens_on_Si": 0.43, "share_of_its_oxygens_on_Hf": 0.71}}, "Si_O_Si_bridges": 40, "oxygens_on_one_Si": 16, "O_O_bonds": 0}, "structure_from_the_learned_potentials": {"cell_angstrom": [10.5, 10.5, 29.0], "elements": "Si O O O O Si O Si O O O O O O O O Si O O O O Si Si O Si Si Si Si O O O O O O O O O Si O O O Si Si O O O Si O Si Si Si Si O O Si O O O O O O O Si Si O O Si Si O Si O O Hf O O O Hf O O Hf O Hf Hf Hf O O O Hf Hf Hf O O O O O O O O O O O Hf O Hf Hf O O O Hf Hf O Hf O Hf O O O O O Hf Hf O O O O O Hf O O O O Hf Hf O Hf O O O O O O O Hf Hf O Ga La O O O O Ga La Ga O Ga Ga O Ga O O O O O", "tags": "11111001100110100000000001110111011111111100100110011011011010110000000121211111112121121212121212212222112111111121222221222111221221112222122211111111111111111111", "positions_angstrom": [[2.535, 9.618, 11.04], [5.867, 4.014, 11.318], [9.876, 9.258, 12.863], [2.196, 8.029, 10.916], [3.945, 10.234, 10.481], [8.188, 0.898, 6.882], [1.486, 5.811, 5.234], [3.226, 9.437, 14.05], [7.714, 7.942, 12.239], [5.612, 6.841, 7.23], [10.018, 4.666, 8.493], [8.229, 3.342, 10.065], [8.691, 6.358, 14.168], [2.063, 1.444, 7.853], [8.779, 9.384, 10.359], [3.98, 1.221, 5.905], [5.26, 0.381, 6.476], [0.76, 6.857, 7.549], [5.217, 0.581, 8.076], [10.128, 4.132, 5.986], [8.543, 2.496, 7.209], [6.962, 6.324, 8.028], [1.515, 7.2, 6.143], [6.756, 0.891, 6.07], [4.861, 9.972, 9.184], [1.151, 6.794, 11.105], [9.439, 2.351, 10.593], [7.623, 1.401, 12.984], [9.312, 0.175, 5.908], [3.515, 5.525, 12.509], [8.082, 5.389, 11.668], [1.107, 6.045, 12.553], [3.102, 7.544, 6.356], [10.12, 7.345, 11.035], [2.559, 9.878, 12.632], [8.289, 6.91, 17.343], [6.256, 9.416, 9.798], [0.407, 2.822, 13.051], [1.466, 10.442, 10.142], [10.206, 1.588, 9.35], [6.684, 5.498, 9.393], [6.317, 3.319, 14.842], [1.259, 4.335, 5.947], [4.125, 8.691, 8.491], [1.433, 5.771, 9.876], [7.865, 5.227, 7.163], [2.407, 1.551, 6.223], [6.211, 6.229, 13.418], [7.723, 6.376, 12.873], [0.943, 5.465, 8.37], [9.067, 4.085, 7.242], [7.72, 9.181, 9.161], [5.837, 2.163, 15.879], [0.387, 9.993, 7.772], [9.212, 8.524, 11.623], [0.13, 3.032, 11.451], [1.448, 0.438, 5.527], [8.663, 1.472, 11.752], [6.985, 2.819, 13.452], [7.754, 7.709, 8.461], [0.513, 1.281, 13.524], [8.077, 10.421, 8.228], [7.204, 4.513, 10.583], [2.203, 5.117, 13.312], [0.643, 8.482, 5.59], [5.111, 9.277, 6.151], [0.287, 9.986, 6.149], [4.492, 8.036, 7.034], [2.027, 2.975, 5.489], [0.948, 0.635, 8.774], [1.867, 4.512, 7.45], [4.724, 8.844, 13.81], [8.495, 9.725, 22.228], [10.005, 8.498, 18.904], [4.614, 9.718, 23.714], [6.944, 2.519, 20.063], [1.665, 1.137, 19.53], [4.702, 9.839, 19.768], [8.223, 0.89, 14.447], [2.364, 6.875, 16.196], [10.432, 9.953, 15.776], [7.762, 8.047, 19.104], [0.66, 0.963, 23.325], [1.384, 7.796, 19.356], [7.38, 0.976, 21.945], [8.26, 1.834, 17.053], [8.416, 6.406, 19.951], [5.911, 0.971, 23.339], [4.495, 6.092, 18.47], [3.252, 6.209, 22.234], [1.954, 9.694, 19.905], [1.805, 9.711, 23.752], [3.133, 6.237, 20.037], [4.614, 6.212, 23.716], [10.074, 4.613, 16.542], [1.806, 6.208, 23.753], [2.222, 5.315, 14.945], [7.059, 6.224, 23.766], [1.809, 2.709, 23.752], [2.401, 8.263, 14.834], [4.664, 4.468, 21.751], [0.662, 7.961, 23.33], [4.66, 0.966, 21.753], [0.661, 4.461, 23.328], [4.031, 9.844, 17.985], [2.933, 2.676, 20.165], [4.617, 2.72, 23.708], [5.512, 4.442, 18.136], [6.923, 3.048, 18.204], [9.604, 5.779, 18.283], [8.69, 3.958, 18.512], [6.181, 0.637, 20.149], [2.906, 0.994, 17.972], [10.043, 2.685, 17.413], [9.907, 0.975, 21.741], [7.31, 4.371, 15.596], [9.911, 7.97, 21.746], [4.664, 7.96, 21.756], [9.864, 9.724, 23.699], [5.911, 4.471, 23.341], [8.497, 6.224, 22.234], [5.923, 7.474, 18.506], [7.382, 7.972, 21.948], [7.06, 2.722, 23.761], [7.057, 9.722, 23.758], [7.671, 9.809, 20.138], [1.979, 4.446, 19.717], [5.352, 9.553, 16.521], [2.133, 0.961, 21.937], [9.865, 6.219, 23.707], [0.681, 3.076, 19.033], [8.495, 2.725, 22.23], [3.25, 9.712, 22.235], [0.58, 5.922, 19.748], [6.887, 0.344, 16.343], [8.02, 9.565, 17.413], [9.909, 4.473, 21.745], [2.138, 7.959, 21.944], [7.382, 4.478, 21.95], [2.134, 4.46, 21.939], [5.974, 1.051, 18.154], [9.868, 2.721, 23.701], [5.913, 7.968, 23.343], [3.25, 2.712, 22.23], [4.332, 6.41, 16.472], [1.205, 0.756, 15.111], [3.279, 3.213, 16.203], [6.49, 0.345, 12.532], [2.994, 8.062, 17.988], [4.892, 3.977, 14.406], [1.88, 3.516, 13.278], [9.091, 4.754, 15.009], [6.492, 7.152, 15.909], [6.37, 9.205, 13.196], [2.776, 4.776, 17.884], [9.836, 9.786, 17.588], [5.122, 4.841, 12.733], [1.13, 2.283, 16.15], [9.179, 9.784, 14.418], [0.802, 6.922, 17.43], [2.983, 0.252, 15.032], [9.744, 3.57, 13.86], [7.43, 9.062, 14.768], [0.03, 0.798, 18.316]]}, "structure_after_r2SCAN": {"cell_angstrom": [10.5, 10.5, 29.0], "elements": "Si O O O O Si O Si O O O O O O O O Si O O O O Si Si O Si Si Si Si O O O O O O O O O Si O O O Si Si O O O Si O Si Si Si Si O O Si O O O O O O O Si Si O O Si Si O Si O O Hf O O O Hf O O Hf O Hf Hf Hf O O O Hf Hf Hf O O O O O O O O O O O Hf O Hf Hf O O O Hf Hf O Hf O Hf O O O O O Hf Hf O O O O O Hf O O O O Hf Hf O Hf O O O O O O O Hf Hf O Ga La O O O O Ga La Ga O Ga Ga O Ga O O O O O", "tags": "11111001100110100000000001110111011111111100100110011011011010110000000121211111112121121212121212212222112111111121222221222111221221112222122211111111111111111111", "positions_angstrom": [[2.574, 9.64, 11.007], [6.023, 4.014, 11.359], [10.164, 9.292, 12.658], [2.298, 8.059, 10.754], [3.951, 10.309, 10.45], [8.188, 0.898, 6.882], [1.486, 5.811, 5.234], [3.558, 9.406, 13.933], [7.948, 7.951, 12.169], [5.612, 6.841, 7.23], [10.018, 4.666, 8.493], [8.29, 3.343, 10.001], [9.048, 6.381, 14.021], [2.063, 1.444, 7.853], [8.854, 9.385, 10.28], [3.98, 1.221, 5.905], [5.26, 0.381, 6.476], [0.76, 6.857, 7.549], [5.217, 0.581, 8.076], [10.128, 4.132, 5.986], [8.543, 2.496, 7.209], [6.962, 6.324, 8.028], [1.515, 7.2, 6.143], [6.756, 0.891, 6.07], [4.861, 9.972, 9.184], [1.299, 6.814, 11.022], [9.555, 2.417, 10.495], [7.91, 1.477, 12.918], [9.312, 0.175, 5.908], [3.819, 5.697, 12.458], [8.262, 5.405, 11.556], [1.356, 6.147, 12.499], [3.102, 7.544, 6.356], [10.255, 7.32, 10.911], [2.672, 9.763, 12.608], [8.89, 6.925, 17.229], [6.266, 9.416, 9.808], [0.728, 2.907, 12.819], [1.46, 10.472, 10.162], [10.227, 1.618, 9.246], [6.704, 5.499, 9.392], [6.74, 3.406, 14.787], [1.259, 4.335, 5.947], [4.125, 8.691, 8.491], [1.54, 5.737, 9.837], [7.865, 5.227, 7.163], [2.407, 1.551, 6.223], [6.535, 6.234, 13.429], [8.001, 6.381, 12.79], [0.943, 5.465, 8.37], [9.067, 4.085, 7.242], [7.725, 9.18, 9.152], [6.339, 2.217, 15.818], [0.387, 9.993, 7.772], [9.404, 8.535, 11.495], [0.285, 3.134, 11.258], [1.448, 0.438, 5.527], [8.898, 1.482, 11.657], [7.375, 2.93, 13.381], [7.754, 7.709, 8.461], [0.896, 1.359, 13.257], [8.077, 10.421, 8.228], [7.302, 4.522, 10.55], [2.493, 5.206, 13.19], [0.643, 8.482, 5.59], [5.111, 9.277, 6.151], [0.287, 9.986, 6.149], [4.492, 8.036, 7.034], [2.027, 2.975, 5.489], [0.948, 0.635, 8.774], [1.867, 4.512, 7.45], [5.029, 8.847, 13.566], [9.291, 9.762, 22.029], [10.575, 8.614, 18.728], [5.41, 9.755, 23.516], [7.584, 2.545, 19.876], [2.252, 1.211, 19.359], [5.314, 9.894, 19.644], [8.613, 0.958, 14.32], [2.905, 6.796, 16.102], [10.865, 10.068, 15.55], [8.371, 8.051, 18.974], [1.456, 1.001, 23.126], [1.894, 7.87, 19.191], [8.176, 1.013, 21.746], [8.829, 1.837, 16.863], [9.092, 6.431, 19.802], [6.707, 1.008, 23.14], [5.087, 6.09, 18.307], [4.048, 6.246, 22.035], [2.57, 9.768, 19.654], [2.601, 9.748, 23.554], [3.832, 6.187, 19.905], [5.41, 6.25, 23.517], [10.596, 4.656, 16.345], [2.602, 6.246, 23.554], [2.581, 5.303, 14.819], [7.855, 6.262, 23.568], [2.605, 2.747, 23.553], [2.842, 8.244, 14.812], [5.46, 4.506, 21.552], [1.458, 7.999, 23.131], [5.456, 1.003, 21.554], [1.457, 4.498, 23.13], [4.531, 9.834, 17.907], [3.556, 2.73, 19.969], [5.413, 2.758, 23.509], [6.007, 4.386, 17.992], [7.493, 3.066, 18.011], [10.207, 5.776, 18.115], [9.276, 3.961, 18.332], [6.88, 0.662, 19.963], [3.498, 1.063, 17.793], [10.595, 2.708, 17.213], [10.703, 1.013, 21.542], [7.763, 4.423, 15.55], [10.707, 8.007, 21.547], [5.46, 7.998, 21.557], [10.66, 9.762, 23.5], [6.707, 4.508, 23.142], [9.293, 6.262, 22.035], [6.536, 7.459, 18.371], [8.178, 8.01, 21.75], [7.856, 2.759, 23.562], [7.853, 9.759, 23.559], [8.358, 9.834, 19.957], [2.569, 4.51, 19.588], [5.832, 9.585, 16.419], [2.929, 0.998, 21.738], [10.661, 6.256, 23.508], [1.323, 3.144, 18.778], [9.291, 2.762, 22.031], [4.046, 9.749, 22.037], [1.198, 5.985, 19.6], [7.384, 0.364, 16.197], [8.539, 9.565, 17.225], [10.705, 4.51, 21.546], [2.934, 7.997, 21.745], [8.178, 4.515, 21.751], [2.93, 4.498, 21.74], [6.588, 1.079, 18.013], [10.664, 2.758, 23.502], [6.709, 8.006, 23.144], [4.046, 2.75, 22.032], [4.91, 6.45, 16.316], [1.642, 0.841, 14.819], [3.808, 3.124, 16.227], [6.718, 0.461, 12.556], [3.561, 8.027, 17.895], [5.271, 4.004, 14.412], [2.186, 3.63, 12.943], [9.524, 4.805, 14.88], [7.046, 7.238, 15.836], [6.683, 9.265, 13.086], [3.298, 4.902, 17.707], [10.349, 9.874, 17.39], [5.366, 4.917, 12.766], [1.64, 2.325, 15.911], [9.582, 9.868, 14.233], [1.332, 6.971, 17.301], [3.394, 0.277, 14.836], [10.11, 3.597, 13.731], [7.826, 9.139, 14.603], [0.609, 0.851, 18.137]]}, "run_times": ["melt and quench of 2 cells with the learned potential PET-MAD, 64 runs (164 atoms): 2,254 to 5,695 s each on 4 vCPUs (AMD EPYC, Intel Xeon).", "r²SCAN relaxation, 128 runs (164 atoms): 129 to 1,368 s each on 16 vCPUs (AMD EPYC, Intel Xeon).", "HSE06 single point, 4 runs (164 atoms): 398 to 776 s each on 16 vCPUs (AMD EPYC)."]}